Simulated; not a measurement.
{"step": "CH3CHCH3* → CH3CCH3* + H*", "face": "θ-CuAl₂(101)", "about": "Part of a network of reactions for the thermal atomic layer deposition of CuAl2 on itself. The slab was cut from the crystal at rev-vdW-DF2's lattice (a = 6.044, c = 4.870 Å), and is 6.3 Å thick, with its lowest 42% of atoms held and Al and Cu outermost. In rev-vdW-DF2 its surface energy is 20% above that of the lowest face that was tried, (001), at chemical potentials midway between those of the film's equilibria with its two neighbouring solids. In rev-vdW-DF2's tests of this slab with Cl, CO and an adatom, a finer k-mesh than the energies' moved an energy of adsorption by up to 0.03 eV (2.5%), a wider cell (where the site was the same) by 0.01 eV (1.1%), and more held layers by 0.11 eV (10.4%), where the percentages are of those energies' mean size. By rev-vdW-DF2's static energies this ending would take up more Al even at the film's Al-poor limit, so a lone fragment here binds to a face that would probably be partly covered. The film is taken to be this form of the crystal, though it may grow in another, or be amorphous.", "method": "Plane-wave PAW DFT in our DFT code. rev-vdW-DF2 made the structures and vibrations, from starts that learned potentials proposed, and r²SCAN+rVV10, optB88-vdW and RPBE are single points on those structures. optB88-vdW is close kin to rev-vdW-DF2, so their agreement shows little, and RPBE has no dispersion, so it binds large fragments too weakly. A star marks what is adsorbed. Each fragment is alone in its cell on a clean face, where a film that grows is crowded and rough. Energies are electronic, with no zero-point energy unless they say so. The slab is Al48Cu24, with its lowest 30 atoms held, in a cell of 1.41 nm² by 22.5 Å, with a dipole correction. Its k-mesh is 2×2 shifted for structures and 3×3 shifted for energies, which are extrapolated from a Gaussian smearing of 0.2 eV. Each energy had a search for lower electronic states. rev-vdW-DF2's also tested for a magnet, and the other methods have spin only where it found one. Wavenumbers are with the slab held still, so by the reduced mass the stretch of a bond to one of its atoms is too low, by up to about half where that atom is much the lighter. Reactants and products are each at their lowest found, and apart, from runs that aren't among those timed here. Atoms count as bonded within 1.22 times the sum of their covalent radii plus 0.1 Å, and hollows of different stacking aren't told apart.", "search": "The learned potential PET-MAD began 18 scans and 40 guesses with the bonds half made, and refined the lowest, which it also tried at 24 other places. Another learned potential climbed from 32 copies of the lowest tops. DFT tried 2 of the lowest paths, and a lower one may exist. Moves between sites and conformers are taken to be faster than the step. One calculator jumped between all these structures, which is the likely cause of any warning on its trajectory's energy.", "known_errors": ["Against 15 barriers of small molecules on Ru, Rh, Ir and NiAl, derived from measurements (three are those of functionals that match molecular beams, one of them RPBE), the mean absolute error was 0.41 eV (46% of the mean size) in rev-vdW-DF2, 0.50 (55%) in r²SCAN+rVV10, 0.35 (39%) in optB88-vdW and 0.16 (18%) in RPBE. On average rev-vdW-DF2 put the 7 from the gas 0.56 eV (77%) too low, the 5 splittings on the surface 0.29 eV (31%) too low and the 3 recombinations 0.28 eV (22%) too high. In rev-vdW-DF2, 29 differences between them of over 0.2 eV (0.87 on average) were 58% off, and 86% had the right sign. So rev-vdW-DF2 missed our pass mark (0.2 eV and 25%, with differences under 50% off and 85% right in sign). RPBE met it. Trends between faces are barely tested. No measured case had a halogen, a precursor or a large ligand, or was on Mo or a silicide.", "A random 162 steps were searched again on PET-MAD alone, about three times as hard and from another seed. In rev-vdW-DF2 its top was over 0.1 eV lower (about 14% of a typical barrier) in 24, and that much higher in 11. Only 10 of the lower ones were converged saddles that lead to the products, and those were at most 0.5 eV lower.", "As a test of the program alone, VASP made r²SCAN+rVV10 single points on the same structures for 1099 steps of smaller fragments without spin. Its barriers differed from our DFT code's by a mean 0.004 eV (0.6% of their mean size), and by at most 0.03."], "outcome": "The top is a saddle that was converged on DFT's forces, with a negative curvature along its mode. DFT relaxations from its two sides gave the structures before and after it. Those could stop at 0.05 eV/Å, so either may be a shelf and no true minimum.", "top_above_the_reactants_eV": {"rev-vdW-DF2": 1.26, "r²SCAN+rVV10": 1.21, "optB88-vdW": 1.33, "RPBE": 1.42, "range": "0.21 eV, 16% of their mean size (0.12 eV without RPBE)"}, "reaction_energy_eV": {"rev-vdW-DF2": 0.63, "r²SCAN+rVV10": 0.58, "optB88-vdW": 0.66, "RPBE": 0.76, "range": "0.18 eV, 27% of their mean size (0.08 eV without RPBE)", "signs": "agree"}, "rates": {"about": "By transition-state theory, at kT/h over the highest in free energy of the top and the two sides, with no tunnelling, diffusion or count of equivalent paths. Where two fragments meet, a constant is per site, and is to be multiplied by both coverages. The adsorbate's atoms vibrate harmonically on a rigid slab, with imaginary modes and those under 50 cm⁻¹ raised to that, which understates the entropy of what is loosely bound.", "°C": [200, 300, 400], "forward": {"rev-vdW-DF2_zero_point_change_to_the_top_eV": -0.16, "rev-vdW-DF2_prefactor_over_the_top_at_300_°C_per_s": "1.7e+12", "log10_rate_constant_per_s": {"rev-vdW-DF2": [0.5, 2.6, 4.1], "r²SCAN+rVV10": [1.0, 3.0, 4.4], "optB88-vdW": [-0.2, 2.0, 3.6], "RPBE": [-1.2, 1.2, 2.9], "range": [2.2, 1.8, 1.5], "range_without_RPBE": [1.2, 1.0, 0.8]}}, "backward": {"rev-vdW-DF2_zero_point_change_to_the_top_eV": -0.02, "rev-vdW-DF2_prefactor_over_the_top_at_300_°C_per_s": "8.8e+12", "log10_rate_constant_per_s": {"rev-vdW-DF2": [6.4, 7.6, 8.5], "r²SCAN+rVV10": [6.3, 7.5, 8.3], "optB88-vdW": [6.0, 7.2, 8.1], "RPBE": [6.1, 7.3, 8.2], "range": [0.4, 0.4, 0.4], "range_without_RPBE": [0.4, 0.4, 0.4]}}}, "in_rev-vdW-DF2": {"apart": {"CH3CHCH3*": "C to 1 Al", "CH3CCH3*": "C to 1 Al and 1 Cu", "H*": "H to 1 Al and 1 Cu"}, "along_the_path": {"before": {"eV_against_the_top_on_the_structures_mesh": -1.26, "parting_C5–H6_Å": 1.11, "bonded": "C to 1 Al"}, "top": {"eV_against_the_top_on_the_structures_mesh": 0.0, "parting_C5–H6_Å": 1.92, "bonded": "C to 1 Al and 1 Cu; H to 1 Cu"}, "after": {"eV_against_the_top_on_the_structures_mesh": -0.22, "parting_C5–H6_Å": 2.65, "bonded": "C to 1 Al and 1 Cu; H to 1 Al and 1 Cu"}}, "at_the_top": {"bonds_to_the_slab_Å": {"C5–Al(s)": [2.0], "C5–Cu(s)": [2.15], "H6–Cu(s)": [1.53]}, "own_bonds_Å": {"C1–C5": 1.52, "C5–C7": 1.52}, "bader_charge_e": -0.96, "bader_charges_e": {"C1": 0.02, "C5": -0.73, "C7": 0.02}, "work_function_eV": {"clean": 4.6, "with_it": 4.38}, "d_band_centre_of_the_bonded_atoms_when_clean_eV": -3.3, "largest_move_of_a_slab_atom_Å": 0.21, "wavenumbers_cm-1": "851i 70 129 145 203 227 230 250 384 472 512 871 920 964 1006 1114 1128 1341 1359 1407 1414 1425 1432 1745 2882 2883 2931 2934 2954 2966", "structure_Å": "C1 0.00 0.00 2.32; H2 -0.54 0.70 2.99; H3 0.60 -0.67 2.97; H4 0.70 0.60 1.72; C5 -1.00 -0.77 1.48; H6 0.27 -2.15 1.10; C7 -1.92 -1.63 2.33; H8 -2.51 -1.00 3.02; H9 -2.64 -2.22 1.73; H10 -1.35 -2.34 2.95; Cu(s) -0.33 -1.82 -0.27; Al(s) -1.84 0.26 -0.02"}}, "run_times": ["a search for a fragment's poses with the learned potential PET-MAD (82 atoms): 336 s on 16 vCPUs (AMD EPYC).", "a search for a step's saddles with the learned potential PET-MAD (82 atoms): 1,156 s on 16 vCPUs (AMD EPYC).", "rev-vdW-DF2 search for a saddle and its ends in our DFT code, with the learned potential PET-MAD choosing the steps (82 atoms): 516 s on 16 vCPUs (Intel Xeon).", "rev-vdW-DF2 relaxation of a slab in our DFT code (72 atoms): 53 s on 16 vCPUs (Intel Xeon).", "rev-vdW-DF2 single point on a slab in our DFT code, with a search for lower electronic states, 3 runs (72 to 82 atoms): 18 to 423 s each on 16 vCPUs (AMD EPYC, Intel Xeon).", "r²SCAN+rVV10 single point on a slab in our DFT code, with a search for lower electronic states, 2 runs (72 to 82 atoms): 152 to 315 s each on 16 vCPUs (Intel Xeon).", "optB88-vdW single point on a slab in our DFT code, with a search for lower electronic states, 2 runs (72 to 82 atoms): 28 to 56 s each on 16 vCPUs (AMD EPYC).", "RPBE single point on a slab in our DFT code, with a search for lower electronic states, 2 runs (72 to 82 atoms): 21 to 40 s each on 16 vCPUs (AMD EPYC).", "searches for saddles and their ends with a learned potential, and not DFT (82 atoms): 11 s on one shared H100.", "rev-vdW-DF2 force constants of an adsorbate by finite differences in our DFT code, 2 runs (82 atoms): 320 to 551 s each on 16 vCPUs (AMD EPYC)."]}